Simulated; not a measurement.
{"formula": "Ti2NbCo3", "space_group": "Imma", "property": "magnetocrystalline anisotropy and orbital moments", "method": {"name": "r²SCAN with spin–orbit coupling, in the projected form, by second variation, summed by tetrahedra, without the spins' canting", "program": "dft", "known_error": "On 20 ferromagnetic metals in our tests, given their measured structures and orders, it had the measured easy direction for 16 and the anisotropy constant within a factor of two for 10, but another order can reverse its sign. r²SCAN has no unique form for spins that can tilt. On 60 random magnets with small cells, in the DFT code but with smearing, older PAW data and coarser k-meshes, the spin–orbit part in its multicollinear form, which we trust less, differed from the projected form's by a median of 21%, and had the other sign for 6."}, "notes": ["The anisotropy is for 0 K, and includes the dipolar energy. We haven't tested the orbital moments against measurements.", "An element's sites are numbered as they come in the structure.", "The remaining notes are on the crystal's structure and ground state.", "r²SCAN puts the magnetic metals Cr, Fe and Co too low in energy beside many of their compounds, so one that has been made can seem unstable, most of all where that element is among its competing phases.", "r²SCAN can give a metal moments that are too large, or that the real one lacks, and can choose the wrong order."], "caution": "Some of these results are doubtful; see the notes after them.", "values": {"anisotropy_constant_MJ_per_m3": 0.0056, "anisotropy_energy_meV_per_magnetic_atom": 0.001, "easy_axis": "a", "hard_axis": "b", "direction_is_clear_of_the_k_point_error": false, "spin_magnetisation_T": 0.53, "orbital_moments_μB": {"spins along a": {"Ti1": -0.013, "Ti2": -0.011, "Nb": -0.01, "Co1": 0.05, "Co2": 0.048}, "spins along c": {"Ti1": -0.015, "Ti2": -0.012, "Nb": -0.012, "Co1": 0.045, "Co2": 0.051}}}, "structure": {"cell": {"a": 4.26, "b": 6.068, "c": 12.791}, "sites": [["Ti", "4e", 0, 0.25, 0.1662], ["Ti", "4e", 0, 0.25, 0.5016], ["Nb", "4e", 0, 0.25, 0.8308], ["Co", "4a", 0, 0, 0], ["Co", "8h", 0, 0.0116, 0.3362]], "relaxed_in": "r²SCAN", "starting_structure": "a calculated one from the Alexandria database"}, "ground_state": {"method": "r²SCAN", "program": "dft", "energy_above_hull_meV_per_atom": 10, "magnetic_order": "ferromagnetic"}, "notes_on_the_results": {"notes": ["Spin–orbit coupling is added to the collinear state by second variation. In r²SCAN the spin moments within atomic spheres are Ti1 −0.22, Ti2 −0.28, Nb 0.26, Co1 1.50, Co2 1.52 μB.", "The easiest direction comes out as a. Spins along c cost 0.0010 meV per magnetic atom more, and along b, the hardest, 0.0087. The barrier between the first two is K = 0.0056 MJ/m³, to within about 0.0081 from the k-points and how they are summed. K is too near its error, so which direction is easier isn't settled.", "In meV per magnetic atom, the energy along c less that along a is made of +0.0021 from spin–orbit coupling in second variation with smearing, −0.0014 from removing the smearing and +0.0002 from the dipolar fields between the atoms (without a sample's shape). Half the change in each element's spin–orbit energy is Ti +0.0045, Nb −0.0089, Co +0.0061. That splits what two elements cause together equally between them, and would add up to the first part if second order were exact. The shares leave out what removing the smearing adds, so they are at best a rough guide to which element causes the anisotropy.", "Orbital moments are means over a site's atoms, projected on orthogonalised (Löwdin) atomic orbitals, in second variation, and positive where parallel to the atom's spin.", "The anisotropy field 2|K|/M would be 0.0264 T and the hardness 0.16, but no field, magnetic hardness or energy product is given as a value, since K's sign isn't settled.", "The elements' parts nearly cancel, so second variation may be far off a self-consistent result.", "The dipolar part is summed over the spin density of the run without spin–orbit coupling. It leaves out each atom's field on itself, taking an atom to be all the points that lie nearest to it. With touching spheres as the atoms, it would be +0.0003 meV per magnetic atom, in place of +0.0002.", "In its projected form, r²SCAN sees the spin density only along the direction that is being tested, so a tilt of the spins away from that direction has no exchange field. Symmetry lets the spins cant when they lie along some of these directions. The projected form leaves out the energy of that canting, which can exceed the whole anisotropy, and reverse its sign.", "The finest k-mesh has 1,944 points. The directions' energies are summed on it by tetrahedra, which have no smearing but converge more slowly with the k-mesh. The density, the spin and orbital moments and the elements' shares have a Gaussian smearing of 0.1 eV. The PAW data and the cutoff, of 561 eV, are the defaults of the DFT code."]}, "run_times": {"this_property": ["r²SCAN single point (12 atoms, 243 k-points, spin-polarised): 65 s on 4 vCPUs (Intel Xeon).", "NumPy and SciPy, dipolar sum over the spin density: 11 s on 4 vCPUs (Intel Xeon).", "r²SCAN single point with force-theorem magnetic anisotropy, continued from the converged state (12 atoms, 243 k-points, 1,944-point k-mesh for the non-self-consistent bands, spin-polarised): 14 min on 4 vCPUs (Intel Xeon).", "Together these used 59 vCPU-minutes."]}}